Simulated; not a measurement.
{"formula": "Sr3MgPtO6", "space_group": "R-3c", "property": "point defect", "of": {"defect": "Li on Sr's site"}, "method": {"name": "HSE06 supercell at one k-point, with the atoms held where r²SCAN left them after a search in PBEsol, and corrected for its size", "program": "VASP 6.6.1, with our DFT code for the band gap and the permittivities, and pydefect 0.10.1 for the correction", "known_error": "Only two deep acceptors' levels were checked, which were 0.06 and 0.13 eV deeper than measured; it binds localised holes less deeply than our study in r²SCAN, by up to 2 eV in the widest gaps."}, "notes": ["Charges from +1 to −1 were calculated, in a supercell of 66 atoms whose images lie 9.6 Å apart. There, at one mean-value k-point, away from Γ, VASP relaxed eleven defect structures with PBEsol, and then, with r²SCAN, the best at each charge that the defect held. A relaxation stops, often at its first step in the second functional, once it is predicted to gain under 4 meV more in the first or 8 meV in the second, and that gain is counted. One that runs out of steps may have up to 50 meV left. The size correction (after Kumagai and Oba) uses a static permittivity of 11.6 to 11.9 by axis.", "Only the nearest neighbours are listed, so longer bonds may be left out.", "In such a compound of Pt, HSE06's gap may be too wide as well as too narrow, and the levels' depths err with it.", "The remaining notes are on the crystal's structure and ground state.", "In our tests on compounds of Rh, Ir, Pd, Pt or Au with oxygen or a halogen, the gap in r²SCAN was typically 30 to 50% narrower than HSE06's, which may itself be too wide."], "caution": "Some of these results are doubtful; see the notes after them.", "values": {"host_band_gap_eV": 4.49, "stable_charges": [0, -1], "further_charges_may_be_stable": true, "transition_levels": [{"charges": "0/-1", "above_valence_band_eV": null, "below_conduction_band_eV": null}]}, "structure": {"cell": {"a": 9.637, "c": 11.114}, "sites": [["Sr", "18e", 0.3655, 0, 0.25], ["Mg", "6a", 0, 0, 0.25], ["Pt", "6b", 0, 0, 0], ["O", "36f", 0.0211, 0.1724, 0.3841]], "relaxed_in": "r²SCAN", "starting_structure": "a measured one from the Crystallography Open Database"}, "ground_state": {"method": "r²SCAN", "program": "our DFT code", "energy_above_hull_meV_per_atom": 0, "magnetic_order": "none"}, "notes_on_the_results": {"notes": ["VASP then ran HSE06 on two of the defect's structures and on the perfect cell, with the atoms held. Those are the states that were stable in r²SCAN or might become so, and the hybrid hasn't tested any other charge. The valence-band top is the perfect cell's highest level, moved by r²SCAN's step from its k-point to the true top, and the gap of 4.5 eV is HSE06's by our DFT code. These values leave out spin–orbit coupling, which narrows the ground state's gap by 0.07 eV.", "As the Fermi level rises through the gap, the defect's charge goes from 0 to −1. (0/−1) isn't settled: at a charge of 0, the study in r²SCAN, with self-interaction taken out, traps its hole, and the hybrid binds it less than that study does, and by under 0.6 eV if at all, on a structure from that study. It isn't known whether the defect can turn positive.", "Counting from the valence-band top, the study from r²SCAN's energies, in the same gap, has (0/−1) at 0.87 eV. That study's energy at a charge of 0 isn't plain r²SCAN's, whose self-interaction tends to spread a carrier. The trapped hole's energy is taken from its orbital, as calculated in the same structure without that carrier.", "At a charge of −1, it has 3 O at 1.94 to 2.12 Å, where Sr had 8 O at 2.47 to 2.72 Å (of which 5 O are now 2.90 to 3.61 Å away), and lies 0.8 Å off the site.", "With self-interaction taken out, the study in r²SCAN traps a hole 0.87 eV from the valence-band top, at a charge of 0. Methods can differ by half an eV or more on such a carrier, even on one structure.", "These further numbers aren't settled. A state at a charge of 0 isn't counted, since a carrier is bound less than in r²SCAN with its self-interaction taken out. If it is counted, then by HSE06's own states, at 0 and −1, (0/−1) lies 0.53 eV above the valence-band top.", "No starting structure put a second hole into the first one's distortion, so a state with two may lie lower than any here, which would deepen its level or add one."]}, "run_times": {"this_property": ["Our DFT code, r²SCAN single point (22 atoms, 32 k-points): 12 s on 4 vCPUs (AMD EPYC).", "Our DFT code, HSE06 single point with band energies (22 atoms, 3×3×3 k-mesh, bands at 3 k-points): 65 s on 16 vCPUs (AMD EPYC).", "Our DFT code, r²SCAN single point with band energies (22 atoms, 80 k-points, bands at 4 k-points): 21 s on 4 vCPUs (AMD EPYC).", "Our DFT code, r²SCAN DFPT Γ-point phonons, permittivity and Born charges with their ground state (22 atoms, 32 k-points, further k-points of its own for the field's response): 38 s on 16 vCPUs (AMD EPYC).", "pydefect, finite-size charge corrections, 24 runs: 2 to 3 s each on 4 vCPUs (AMD EPYC), summing to 51 s.", "Its runs, timed or not, include those on the perfect crystal, and the semilocal search for the defect's structures."]}}